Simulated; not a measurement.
{"formula": "SrZn(SeO3)2", "space_group": "P2_1/c", "property": "band gap", "method": {"name": "HSE06, without phonons or spin–orbit coupling, but for the values that name the coupling", "program": "dft"}, "notes": ["Coordinates of k are in the reciprocal axes of the conventional cell."], "values": {"band_gap_eV": 5.92, "gap_type": "indirect", "valence_top_at": "Γ", "conduction_bottom_at": "zone-boundary point k = (0.5, 0, 0)", "least_direct_gap_eV": 5.98, "least_direct_gap_at": "zone-boundary point k = (0.5, 0, 0)", "band_gap_with_spin_orbit_eV": 5.91}, "structure": {"cell": {"a": 4.511, "b": 14.936, "c": 10.025, "beta": 111.47}, "sites": [["Sr", "4e", 0.215, 0.1172, 0.4562], ["Zn", "4e", 0.0065, 0.1495, 0.7716], ["Se", "4e", 0.1295, 0.6949, 0.4394], ["Se", "4e", 0.4718, 0.504, 0.7221], ["O", "4e", 0.0828, 0.2113, 0.9506], ["O", "4e", 0.1006, 0.5186, 0.727], ["O", "4e", 0.1589, 0.1839, 0.2211], ["O", "4e", 0.2246, 0.6938, 0.9263], ["O", "4e", 0.3326, 0.5363, 0.1099], ["O", "4e", 0.4192, 0.115, 0.752]], "relaxed_in": "r²SCAN", "starting_structure": "a measured one from the Crystallography Open Database"}, "ground_state": {"method": "r²SCAN", "program": "dft", "energy_above_hull_meV_per_atom": 0, "band_gap_eV": 4.88, "magnetic_order": "none"}, "notes_on_the_results": {"notes": ["The gap with spin–orbit coupling is HSE06's, less the 0.01 eV that the coupling takes from the gap in r²SCAN on this structure."], "on_the_method": {"known_error": "In our tests on crystals other than halides to which it gave 4 to 6 eV, HSE06 missed 14 measured band gaps by 0.4 eV on average, nearly always too narrow, and 28 edges of absorption by as much, either way."}}, "run_times": {"this_property": ["HSE06 single point with band energies (40 atoms, 8 k-points, bands at 8 k-points): 92 s on 16 vCPUs (AMD EPYC).", "r²SCAN+SOC single point with band energies (40 atoms, 16 k-points, with a search for the band edges over many further k-points): 50 s on 16 vCPUs (AMD EPYC).", "Together these used 38 vCPU-minutes.", "Of these, the runs added for a study of the band edges with spin–orbit coupling (methods run: r²SCAN+SOC) used 13 vCPU-minutes.", "A calculation may also rest on runs that weren't added for it."]}}